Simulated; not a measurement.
{"formula": "GaAl3N4", "space_group": "P-43m", "property": "piezoelectric response", "method": {"name": "r²SCAN, from the Berry phases and stresses of strained cells, the Born charges and the vibrations at Γ, at 0 K", "program": "dft", "known_error": "In our tests of r²SCAN on three crystals like wurtzite, d₃₃ was 2 to 20% from the measured one, and a soft crystal's coefficients, or those whose electrons' and atoms' parts largely cancel, can be much further off."}, "notes": ["The coefficients are the independent ones of one domain, in Voigt's notation, with x along a and y in the plane of a and b. e is for a held strain, and d for a free crystal.", "The remaining notes are on the crystal's structure and ground state.", "The gap in r²SCAN is typically 20 to 30% too narrow, by our tests."], "caution": "The crystal's structure or ground state is in some doubt; see the notes after the results.", "values": {"largest_longitudinal_e_C_per_m2": 0.54, "largest_longitudinal_d_pC_per_N": 1.4, "largest_shear_d_pC_per_N": 2.5, "size_of_hydrostatic_d_pC_per_N": 0.0, "largest_longitudinal_g_mV_m_per_N": 19.1, "largest_thickness_coupling_k2_percent": 0.8, "largest_shear_thickness_coupling_k2_percent": 1.5, "largest_clamped_film_e31f_C_per_m2": 0.46, "largest_harvesting_figure_GPa": 2.9, "e_C_per_m2": {"e14": 0.46}, "d_pC_per_N": {"d14": 2.5}, "elastic_constants_GPa": {"C11": 302, "C12": 160, "C44": 186}}, "structure": {"cell": {"a": 4.401}, "sites": [["Ga", "1a", 0, 0, 0], ["Al", "3c", 0, 0.5, 0.5], ["N", "4e", 0.2555, 0.2555, 0.2555]], "relaxed_in": "r²SCAN", "starting_structure": "a calculated one from the Open Quantum Materials Database"}, "ground_state": {"method": "r²SCAN", "program": "dft", "energy_above_hull_meV_per_atom": 20, "magnetic_order": "none"}, "notes_on_the_results": {"notes": ["The longitudinal e is largest in size along [111], at +0.54 C/m². Of that, −0.80 comes from the electrons with the atoms held, and +1.34 from the atoms' shifts, to which the vibration at 671 cm⁻¹ (72% N and 28% Al, by kinetic energy) gives +0.68.", "A plate's most nearly longitudinal thickness vibration has a coupling k² of up to 0.8%, with the plate's normal along [111]. Along it, the static permittivity with the cell held is 8.4, and the stiffness against stretching is 455 GPa. A shear thickness vibration's k² is up to 1.5%, with the normal along [110]. Its motion is along (x, y, z) = (0.00, 0.00, 1.00), with an e of 0.46 C/m² in size and a stiffness at zero field of 186 GPa. The static permittivity along that normal is 8.4.", "In a film that its substrate holds in the plane, the transverse coefficient e₃₁,f, which is the charge on its faces for a stretch in the plane, is up to 0.46 C/m² in size, with the film's normal along [001]. With that normal, e₃₁,f is −0.46 C/m² for a stretch along (x, y, z) = (0.71, −0.71, 0.00), against +0.46 for one across that. Of the −0.46, +0.69 comes from the electrons with the atoms held, and −1.15 from the atoms' shifts, to which the vibration at 671 cm⁻¹ (72% N and 28% Al, by kinetic energy) gives −0.59. The harvesting figure e₃₁,f²/ε is up to 2.9 GPa, with the normal along [001], where the film's relative permittivity is 8.4.", "In size, the largest longitudinal d is 1.4 pC/N, along [111]. The largest voltage coefficient g of a plate with electrodes on its faces, which is d over the free crystal's permittivity, both along its normal, is 19.1 mV m/N, along [111]. The largest shear coefficient of any cut is 2.5 pC/N in size, with the field along [001], and the shear in the plane normal to the field. The crystal isn't polar, so an equal pressure on all sides gives no polarisation.", "The remaining notes are on the crystal's structure and ground state.", "Another structure of this formula, one from Alexandria in space group Pmn2_1, lies 18 meV per atom below the crystal."]}, "run_times": {"this_property": ["r²SCAN DFPT Γ-point phonons, permittivity and Born charges with their ground state (8 atoms, 5×5×5 k-mesh, further k-points of its own for the field's response): 20 s on 4 vCPUs (AMD EPYC).", "r²SCAN single point with Berry-phase polarisation, 3 runs (8 atoms, 6×6×6 k-mesh): 7 to 11 s each on 4 vCPUs (AMD EPYC), summing to 28 s.", "Together these used 3.2 vCPU-minutes."]}}